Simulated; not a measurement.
{"formula": "Mg7Si2O8(OH)6", "space_group": "P6_3", "property": "lattice thermal conductivity", "of": {"temperature_K": 300}, "method": {"name": "the phonons' Boltzmann equation with three-phonon, four-phonon and isotope scattering, and wave-like tunnelling between branches, on forces from r²SCAN", "program": "The DFT code, phono3py 4.13 and FourPhonon 1.3, with our own scripts for the force constants", "known_error": "In our test of r²SCAN near 300 K on 44 crystals that are bonded in three dimensions, it lay typically 13% above single crystals' measured values and 50% above polycrystals', and one in ten was off by a factor of 2. None of those was a metal or a magnet, or held hydrogen."}, "notes": ["The conductivity is a mean over directions, for the perfect lattice as it is at 0 K, whether or not that survives to this temperature.", "The force constants were fitted to the forces in 48 randomly displaced supercells, with Born charges found by perturbation theory with r²SCAN.", "The strongest bonds set the cubic forces' share, which says little of a loosely held atom.", "The carriers' medians are weighted by the heat that each mode carries, and that of the free path needn't be the product of the other two. These medians follow whichever modes still carry the heat, so more scattering can raise them.", "Branches are counted from the lowest at each wavevector.", "The phonons' mesh has 75 wavevectors, and a listed mode's share of the heat is that of all its equivalent wavevectors together. The modes nearest Γ also stand for the longer waves that the mesh misses, so their shares, and those of the lowest frequencies, depend on the mesh.", "Tunnelling between branches is in the conductivity, and is left out of the shares of the heat and of the medians.", "Hydrogen's zero-point motion is large, and its effect on the force constants is left out. In our test, r²SCAN gave LiH 1.5 times its measured conductivity, and NaH 3 times a pressed pellet's.", "An element's sites are numbered in the order in which the structure lists them.", "Wavevectors q are in the reciprocal axes of the conventional cell.", "The remaining notes are on the crystal's structure and ground state.", "The measured crystal that matches it was made under high pressure, and may be only metastable at normal pressure.", "The gap in r²SCAN is typically 20 to 30% too narrow, by our tests."], "structure": {"cell": {"a": 7.841, "c": 9.557}, "sites": [["Mg", "2b", "1/3", "2/3", 0], ["Mg", "6c", 0.0207, 0.2442, 0.9896], ["Mg", "6c", 0.0833, 0.4555, 0.7174], ["H", "6c", 0.0271, 0.6772, 0.8651], ["H", "6c", 0.1665, 0.4567, 0.1963], ["Si", "2a", 0, 0, 0.2004], ["Si", "2b", "1/3", "2/3", 0.4284], ["O", "2a", 0, 0, 0.37], ["O", "2b", "1/3", "2/3", 0.6023], ["O", "6c", 0.0277, 0.2011, 0.6256], ["O", "6c", 0.0984, 0.476, 0.118], ["O", "6c", 0.16, 0.708, 0.3696], ["O", "6c", 0.1684, 0.7309, 0.8625]], "relaxed_in": "r²SCAN", "starting_structure": "a measured one from the Crystallography Open Database"}, "values": {"conductivity_W_per_m_K": 4.6, "conductivity_by_axis_W_per_m_K": {"a": 4.2, "b": 4.2, "c": 5.2}, "isotopically_pure_conductivity_W_per_m_K": 4.7, "conductivity_in_100_nm_grains_W_per_m_K": 3.6, "conductivity_by_axis_within_one_100_nm_grain_W_per_m_K": {"a": 3.5, "b": 3.5, "c": 4.0}, "frequency_below_which_heat_is_carried_in_100_nm_grains_cm-1": {"50%": 98, "90%": 171}, "percent_of_heat_by_the_lowest_three_branches_in_100_nm_grains": 69, "lattice_thermal_diffusivity_mm2_per_s": 1.6, "isochoric_heat_capacity_MJ_per_m3_K": 2.87, "heat_carriers": {"median_free_path_nm": 22, "median_speed_km_per_s": 4.6, "median_lifetime_ps": 4.9, "percent_of_heat_capacity_that_carries_half_the_heat": 0.6}, "frequency_below_which_heat_is_carried_cm-1": {"50%": 94, "90%": 152}, "percent_of_heat_by_frequency_cm-1": {"0 to 50": 12, "50 to 75": 9, "75 to 100": 31, "100 to 125": 30, "125 to 150": 7, "150 to 175": 3, "175 to 200": 2, "200 to 225": 1, "over 225": 5}, "percent_of_heat_by_branch": {"1": 22, "2": 31, "3": 21, "4": 4, "5": 10, "6": 1, "7 to 174": 10}, "modes_that_carry_the_most_heat": [{"branch": 2, "at": "q = (1/5, 0, 1/3)", "equivalent_wavevectors": 12, "frequency_cm-1": 77, "speed_km_per_s": 4.9, "lifetime_ps": 10, "percent_of_heat": 14.0}, {"branch": 3, "at": "q = (1/5, 0, 0)", "equivalent_wavevectors": 6, "frequency_cm-1": 76, "speed_km_per_s": 7.5, "lifetime_ps": 5.6, "percent_of_heat": 8.8}, {"branch": 5, "at": "q = (1/5, 0, 1/3)", "equivalent_wavevectors": 12, "frequency_cm-1": 123, "speed_km_per_s": 7.2, "lifetime_ps": 2.8, "percent_of_heat": 8.3}, {"branch": 3, "at": "q = (0, 0, 1/3)", "equivalent_wavevectors": 2, "frequency_cm-1": 103, "speed_km_per_s": 8.4, "lifetime_ps": 8.3, "percent_of_heat": 7.8}, {"branch": 1, "at": "q = (1/5, 0, 0)", "equivalent_wavevectors": 6, "frequency_cm-1": 46, "speed_km_per_s": 4.6, "lifetime_ps": 12, "percent_of_heat": 7.0}, {"branch": 1, "at": "q = (1/5, 0, 1/3)", "equivalent_wavevectors": 12, "frequency_cm-1": 71, "speed_km_per_s": 4.5, "lifetime_ps": 4.5, "percent_of_heat": 5.3}, {"branch": 2, "at": "q = (1/5, 0, 0)", "equivalent_wavevectors": 6, "frequency_cm-1": 47, "speed_km_per_s": 4.8, "lifetime_ps": 7.6, "percent_of_heat": 4.8}, {"branch": 2, "at": "q = (1/5, 1/5, 1/3)", "equivalent_wavevectors": 12, "frequency_cm-1": 100, "speed_km_per_s": 4.4, "lifetime_ps": 5.2, "percent_of_heat": 4.4}], "heat_capacity_weighted_anharmonic_linewidth_percent_of_frequency": 2.1, "cubic_forces_at_classical_thermal_displacements_percent_of_harmonic": 16, "four_phonon_percent_of_heat_carrying_phonons_scattering": 8, "tunnelling_percent_of_conductivity": 19}, "ground_state": {"method": "r²SCAN", "program": "dft", "energy_above_hull_meV_per_atom": 0, "magnetic_order": "none"}, "notes_on_the_results": {"notes": ["The conductivity would be 7% higher without four-phonon scattering, and unchanged in the relaxation-time approximation.", "Our own correction for the longest sound waves, which phono3py's mesh samples poorly, gives 20% of the conductivity.", "The grains' walls are taken to scatter every phonon. The conductivity in grains includes 0.86 W/(m K) of tunnelling, which was calculated again with the walls' scattering added to the modes' widths. The values by axis within one grain include tunnelling.", "Tunnelling isn't calculated again for the mean values without four-phonon scattering and with one isotope of each element, but is held at 0.86 W/(m K).", "By the fitted force constants, the lowest optical mode at Γ is 134 cm⁻¹, moving the atoms mostly perpendicular to c, with 46% of its kinetic energy on Mg (23% on Mg3 and 18% on Mg2), 43% on O (12% on O4 and 12% on O3) and 10% on Si; and the lowest mode of the waves that double the cell, at A, is 80 cm⁻¹, moving the atoms mostly perpendicular to c, with 48% of its kinetic energy on O (11% on O3 and 10% on O5), 38% on Mg (17% on Mg3 and 16% on Mg2) and 12% on Si. A mode can be low because its atoms are heavy, so these shares needn't show which atom is held most loosely.", "A separate calculation of its harmonic spectrum, by frozen waves, found no imaginary mode at its own wavevectors."]}, "run_times": {"this_property": ["Drawing of randomly displaced supercells: 11 s on 4 vCPUs (AMD EPYC).", "r²SCAN single point, 52 runs: from 8 s (174 atoms, 2 k-points) to 1.9 min (290 atoms, 4 k-points) on 16 vCPUs (Intel Xeon), summing to 26 min.", "r²SCAN DFPT permittivity and Born charges with their ground state (58 atoms, 3×3×3 k-mesh, further k-points of its own for the field's response): 61 s on 16 vCPUs (Intel Xeon).", "phono3py and FourPhonon, phonon Boltzmann transport with three-phonon scattering and randomly sampled four-phonon processes, after a fit of force constants to given forces (58 atoms, 75 three-phonon q-points): 16 min on 16 vCPUs (AMD EPYC).", "Together these used 11 vCPU-hours."]}}